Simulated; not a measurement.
{"formula": "LiH3As2O7", "space_group": "C2/m", "property": "electronic permittivity and Born charges", "method": {"name": "HSE06 perturbation theory, with the ions held, on the structure from r²SCAN", "program": "dft", "known_error": "In our tests of HSE06 on 19 crystals without moments, the electronic permittivity was typically 2% from the measured one, and at worst 35% too low, but no tested crystal was molecular or hydrogen-bonded."}, "notes": ["The indices and the reflectance, at normal incidence, hold well below the gap and above the vibrations, and the polarisability is by Clausius and Mossotti's relation. A single permittivity is a mean over directions, and the single index and the reflectance follow from the mean electronic permittivity. The principal indices are listed lowest first, and the birefringence is their spread.", "Tensors have x along a and y in the plane of a and b, and a Born tensor is that of the atom at its site's listed position, with a row for each direction of the field. An element's sites are numbered in the structure's order.", "The structure's stability wasn't tested in HSE06.", "The remaining notes are on the crystal's structure and ground state.", "The gap in r²SCAN is typically 20 to 30% too narrow, by our tests."], "values": {"electronic_permittivity": 2.65, "refractive_index": 1.63, "principal_refractive_indices": [1.608, 1.616, 1.658], "birefringence": 0.05, "reflectance_below_the_gap": 0.057, "electronic_polarisability_Å3_per_formula_unit": 11.3, "electronic_permittivity_tensor": [[2.67, 0, 0.08], [0, 2.61, 0], [0.08, 0, 2.67]], "born_charges_e": [{"site": "Li", "mean": 1.21, "tensor": [[1.28, 0, -0.07], [0, 1.17, 0], [0.04, 0, 1.19]]}, {"site": "H1", "mean": 0.86, "tensor": [[1.81, 0, -0.42], [0, 0.28, 0], [-0.91, 0, 0.48]]}, {"site": "H2", "mean": 0.62, "tensor": [[0.47, -0.28, 0.25], [-0.24, 0.79, -0.38], [0.15, -0.3, 0.59]]}, {"site": "As1", "mean": 4.0, "tensor": [[3.67, 0, 0.77], [0, 4.04, 0], [0.66, 0, 4.28]]}, {"site": "As2", "mean": 3.33, "tensor": [[3.29, 0, 0.16], [0, 2.95, 0], [0.44, 0, 3.75]]}, {"site": "O1", "mean": -1.47, "tensor": [[-2.04, 0, -0.05], [0, -1.25, 0], [-0.13, 0, -1.14]]}, {"site": "O2", "mean": -1.61, "tensor": [[-1.74, 0, 0.24], [0, -1.11, 0], [0.58, 0, -1.97]]}, {"site": "O3", "mean": -1.68, "tensor": [[-2.04, 0, 0.18], [0, -1.57, 0], [0.37, 0, -1.44]]}, {"site": "O4", "mean": -1.37, "tensor": [[-1.3, 0.48, -0.06], [0.46, -1.58, 0.02], [-0.04, -0.01, -1.22]]}, {"site": "O5", "mean": -1.57, "tensor": [[-1.29, -0.29, -0.59], [-0.28, -1.47, -0.33], [-0.64, -0.34, -1.96]]}]}, "structure": {"cell": {"a": 11.465, "b": 9.175, "c": 5.62, "beta": 115.52}, "sites": [["Li", "4g", 0, 0.1512, 0], ["H", "4i", 0.3121, 0, 0.6743], ["H", "8j", 0.1309, 0.1522, 0.5058], ["As", "4h", 0, 0.3472, 0.5], ["As", "4i", 0.2707, 0, 0.0443], ["O", "4i", 0.1336, 0, 0.0674], ["O", "4i", 0.2325, 0, 0.7106], ["O", "4i", 0.4233, 0, 0.5902], ["O", "8j", 0.0747, 0.2197, 0.3709], ["O", "8j", 0.1368, 0.346, 0.8389]], "relaxed_in": "r²SCAN", "starting_structure": "a measured one from the Crystallography Open Database"}, "ground_state": {"method": "r²SCAN", "program": "dft", "energy_above_hull_meV_per_atom": 0, "magnetic_order": "none"}, "run_times": {"this_property": ["HSE06 single point (26 atoms, 12 k-points): 13 s on 16 vCPUs (AMD EPYC).", "HSE06 DFPT permittivity and Born charges with their ground state (26 atoms, 12 k-points, further k-points of its own for the field's response): 78 s on 16 vCPUs (AMD EPYC).", "Together these used 24 vCPU-minutes."]}}